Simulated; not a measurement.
{"formula": "ScMoO4", "space_group": "Pbcn", "property": "relaxed structure and formation energy", "method": {"name": "r²SCAN+U (U = 2.7 eV on Mo)", "program": "dft", "known_error": "On oxides and halides with a U in our tests, it missed measured formation enthalpies by 0.03 eV per atom and volumes by 1% on average. Its competing phases and elements may have used one too. Put on one zero, their energies agreed within 0.13 meV per atom in nine of ten, but about one magnetic run in fifty ended in another state."}, "notes": ["A learned potential took the relaxation's first steps, and DFT finished it. No distortion of lower symmetry was looked for, except any that an order of spins or orbitals brings, so the crystal may be unstable against one.", "The hull is built from a list of measured and predicted phases of these elements, in the same method. Most of those were relaxed by a learned potential and then loosely by DFT, which in a few left the potential's cell as it was.", "The energies of the metals with a U, and of O₂, F₂ and Cl₂, each have a shift that is fitted to measured formation enthalpies.", "A label such as O1 counts that element's sites, in the structure's order.", "The formation energy is relative to hcp Sc (ferromagnetic in r²SCAN, unlike the real metal; the moments lower that metal by about 40 meV per Sc atom), Mo's fitted energy and O₂'s fitted energy.", "Our list of phases has no other structure of this formula, so none was compared.", "The gap in r²SCAN+U may be too narrow, but a U on Mo or W can also open a gap in a crystal that is really a metal.", "r²SCAN+U can choose the wrong magnetic order, or give one to a crystal that really has none.", "A U can give moments to a compound with one d electron that really has none, as it does the metal SrVO₃, and VO₂, whose ions really pair."], "caution": "Some of these results are doubtful; see the notes after them.", "structure": {"cell": {"a": 4.747, "b": 5.75, "c": 10.144}, "sites": [["Sc", "4a", 0, 0, 0], ["Mo", "4c", 0, 0.3385, 0.25], ["O", "8d", 0.2041, 0.281, 0.0925], ["O", "8d", 0.2389, 0.0553, 0.3263]], "relaxed_in": "r²SCAN+U (U = 2.7 eV on Mo)", "before_relaxation": {"source": "a calculated one from the Alexandria database", "space_group": "Pbcn", "cell": {"a": 4.797, "b": 5.813, "c": 10.333}, "sites": [["Sc", "4a", 0, 0, 0], ["Mo", "4c", 0, 0.3255, 0.25], ["O", "8d", 0.2038, 0.2814, 0.0906], ["O", "8d", 0.2356, 0.0485, 0.3265]]}}, "values": {"formation_energy_eV_per_atom": -2.786, "energy_above_hull_meV_per_atom": 37, "band_gap_eV": 1.11, "gap_is_direct": false, "least_direct_gap_eV": 1.22, "density_g_per_cm3": 4.92, "volume_Å3_per_atom": 11.54, "magnetic_order": "antiferromagnetic", "kind_of_order_is_decided_in_this_method": true, "net_moment_μB_per_formula_unit": 0.0, "dimensions_of_bonding": 3, "is_polar": false, "nearest_neighbours_Å": {"Mo–O": 1.9, "Sc–O": 2.11}, "neighbours": {"Sc": "6 O (4 at 2.11 and 2 at 2.12 Å) [ScO₆ octahedron, angles 76 to 104°]", "Mo": "6 O (2 at 1.90, 2 at 1.92 and 2 at 2.13 Å) [MoO₆ octahedron, uneven bonds, angles 80 to 99°]", "O1": "1 Mo at 1.90 Å and 2 Sc at 2.11 Å", "O2": "2 Mo at 1.92 and 2.13 Å and 1 Sc at 2.12 Å"}, "shortest_distances_of_other_pairs_Å": {"Sc–Mo": 3.2, "Sc–Sc": 3.73, "Mo–Mo": 3.73}, "lowest_mixture_of_other_formulas": [{"formula": "Sc2Mo3O12", "space_group": "Pbcn", "share_of_atoms": 0.472, "formation_energy_eV_per_atom": -2.571, "structure_is_from": "the Materials Project"}, {"formula": "Sc2O3", "space_group": "Ia-3", "share_of_atoms": 0.278, "formation_energy_eV_per_atom": -3.946, "structure_is_from": "the Materials Project"}, {"formula": "MoO2", "space_group": "P4_2/mnm", "share_of_atoms": 0.25, "formation_energy_eV_per_atom": -2.052, "structure_is_from": "the Materials Project"}], "energy_above_that_mixture_meV_per_atom": 37}, "notes_on_the_results": {"notes": ["Through its 6 O, Sc shares edges with 2 Mo, and corners with 4 Sc (Sc–O–Sc 125°) and 4 Mo. Through its 6 O, Mo shares edges with 2 Sc, and corners with 4 Sc and 4 Mo (Mo–O–Mo 134°).", "Occupations of the d shells' natural orbitals, out of 1 for each spin, with U = 2.7 eV on Mo: Mo, majority 0.95, 0.41, 0.38, 0.37, 0.33 and minority 0.38, 0.35, 0.28, 0.27, 0.21.", "The electrons with a U may settle in several states, and this is the lowest that a search found in this cell.", "The band gap is indirect, from a point near k = (0, 0.36, 0.46) to Γ. The least direct gap lies at Γ. Here k is in the reciprocal axes of the conventional cell."]}, "run_times": {"relaxation_and_ground_state": ["The learned potential PET-MAD, first guess at the structure, which DFT may not use (24 atoms): 11 s on 4 vCPUs (Intel Xeon).", "r²SCAN+U single point, 8 runs (24 atoms): from 8 s (36 k-points, spin-polarised) to 2.2 min (128 k-points, spin-polarised) on 4 vCPUs, summing to 5.3 min.", "r²SCAN+U single point, 22 runs (spin-polarised): from 10 s (24 atoms, 90 k-points, light settings) to 80 s (96 atoms, 25 k-points, light settings) on 16 vCPUs, summing to 11 min.", "r²SCAN+U search for the lowest filling of the orbitals, 2 runs (24 atoms, 12 k-points, spin-polarised, light settings): 25 s to 3.8 min each on 4 vCPUs (Intel Xeon 6975P-C).", "r²SCAN+U relaxation, 3 runs (24 atoms, spin-polarised): from 80 s to 4.1 min (both of those: 90 k-points, 7 steps) on 4 vCPUs (Intel Xeon), summing to 7.2 min.", "r²SCAN+U single point with band energies, 3 runs (24 atoms, 144 k-points, spin-polarised): from 64 s (bands at 10 k-points) to 4.2 min (bands at 73 k-points) on 4 vCPUs, summing to 7.6 min.", "Together these used 4.5 vCPU-hours."]}}